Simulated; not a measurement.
{"formula": "Fe3CoAl4", "space_group": "P4/mmm", "property": "electron–phonon coupling and superconductivity", "method": {"name": "An attempt at harmonic phonons and their coupling to the electrons by linear response in r²SCAN, without spin–orbit coupling, and then at the isotropic Eliashberg equations, with an assumed μ* of 0.13, the conventional value (arXiv:cond-mat/9604124), which we take at the phonons' root mean square energy", "program": "dft", "known_error": "In our tests on 39 superconductors it gave 0.3 to 5.5 times the measured transition temperature, and typically 1.3 times, on 20 its λ was typically 1.5 times the value inferred from experiment, and a few metals that hardly superconduct, or don't, got transitions of up to 12 K."}, "notes": ["The DFT code relaxed the crystal again in r²SCAN, where its volume is 6.8% smaller, its cell's proportions change by 16% and its atoms move by up to 0.16 Å. Linear response gave its harmonic phonons and their coupling to the electrons, on a mesh that stands for a supercell 11 Å wide. The electrons' smearing of 0.4 eV, with which the phonons were calculated, can hide a weak charge-density wave. For the sums over the Fermi surface, the phonons and their coupling were interpolated onto a much denser mesh.", "With an eighth of the points on the mesh for the Fermi surface, λ comes out within 1%. The full mesh's density of states is within 3% of the converged one. The phonons' own mesh wasn't refined. At q = (0, 0, 0.5), q = (0.5, 0, 0.5) and q = (0.5, 0.5, 0.5) in the reciprocal axes of the cell that is given, where a distortion would double the primitive cell, the phonons are merely interpolated, so an instability there could be missed.", "The remaining notes are on the crystal's structure and ground state.", "r²SCAN puts the magnetic metals Cr, Fe and Co too low in energy beside many of their compounds, so one that has been made can seem unstable, most of all where that element is among its competing phases.", "r²SCAN can give a metal moments that are too large, or that the real one lacks, and can choose the wrong order."], "caution": "The crystal's structure or ground state is in some doubt; see the notes after the results.", "values": {"electron_phonon_coupling_lambda": null, "superconducting_temperature_K": null}, "structure": {"cell": {"a": 2.761, "c": 12.864}, "sites": [["Fe", "1a", 0, 0, 0], ["Fe", "2g", 0, 0, 0.2579], ["Co", "1b", 0, 0, 0.5], ["Al", "2h", 0.5, 0.5, 0.1291], ["Al", "2h", 0.5, 0.5, 0.3861]], "relaxed_in": "r²SCAN", "starting_structure": "a calculated one from the Alexandria database"}, "ground_state": {"method": "r²SCAN", "program": "dft", "energy_above_hull_meV_per_atom": 15, "magnetic_order": "antiferromagnetic"}, "notes_on_the_results": {"notes": ["No value is given. The ground state has moments, which a run in PBEsol didn't keep, and this calculation is of the crystal without them.", "r²SCAN relaxes it to a rather different crystal. The run for the linear response has 5.1 times as many states at the Fermi level as the ground state's, so its coupling could be that of another state. Relaxed again, its volume is 6.8% smaller, its cell's proportions change by 16% and its atoms move by up to 0.16 Å. The run's numbers follow all the same. They may be far off.", "Coupling: λ = 0.34, with 1.17 states per eV per atom at r²SCAN's Fermi level. The density of states is averaged over much less than 0.1 eV, and a mean over that range differs from it. The phonons that couple have a logarithmic mean of 22.2 meV and a root mean square of 25.4 meV, so λ⟨ω²⟩ = 218 meV². That product goes inversely as the mass of the atoms that move, so it weighs light atoms most, and compares the strength of scattering only between crystals of like masses. The highest phonon is 50.7 meV.", "Phonons under 21.8 meV give half of λ. By wavevector, the 39% of the zone that couples most strongly gives half. The three lowest of the 24 branches give 47%. By the atoms that move, Fe gives 0.20, Co gives 0.04 and Al gives 0.10.", "Transition: the isotropic Eliashberg equations give none down to 0.1 K with an assumed repulsion of μ* = 0.13, and 0.33 K with 0.10. The anisotropic equations, which let the gap vary over the Fermi surface as it can in a clean crystal, and follow the density of states away from the Fermi level, give 0.21 K.", "The coupling makes the electrons 1 + λ = 1.34 times as heavy, and with that their heat capacity over the temperature is γ = 29.58 mJ/(mol K²) per formula unit. The bands alone give a plasma energy of E = 5.0 eV and a Fermi speed of v = 0.31 × 10⁶ m/s, in the mean over directions. With no isotropic transition, no gap, penetration depth or coherence length is given.", "The remaining notes are on the crystal's structure and ground state.", "Against the structure on which the magnetic orders were first compared, the lowest one's relaxation strains the crystal by up to 6.5% and shifts atoms by up to 0.07 Å."]}, "run_times": {"this_property": ["r²SCAN single point, 2 runs (8 atoms): 4 s (98 k-points) and 12 s (864 k-points) on 4 vCPUs.", "r²SCAN relaxation, 2 runs (8 atoms, 392 k-points): 8 s (2 steps) and 9 s (7 steps) on 4 vCPUs.", "r²SCAN DFPT electron–phonon coupling with its ground state, Boltzmann resistivity and Eliashberg equations (8 atoms, 432 k-points, 16-point q-mesh, 8,192-point fine k- and q-mesh): 13 min on 60 vCPUs (Intel Xeon).", "Together these used 13 vCPU-hours."]}}